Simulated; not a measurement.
{"formula": "InTaO4", "space_group": "C2/m", "property": "infrared spectrum", "method": {"name": "r²SCAN, from the harmonic vibrations at Γ and the Born charges", "program": "dft", "known_error": "In our tests of r²SCAN on 200 measured infrared and Raman lines of 41 crystals, half of the frequencies were within 1.6% and nine in ten within 7%, soft ones worst, but no intensity was compared with a measurement."}, "notes": ["By symmetry, the optical modes are 12Ag + 6Bg, seen in Raman spectra alone; and 5Au + 10Bu, seen in infrared spectra alone.", "Only a few kinds of bond are examined in naming a mode's motion, so it may also stretch others.", "The lines are at their harmonic, transverse frequencies. Stability away from Γ wasn't calculated. Intensities are areas, averaged over directions and for a mole of the formula as it's written. A relative one has the largest as 100, and is null where symmetry forbids the line. Brackets give the direction of the field that is absorbed. Only the main shares of the kinetic energy are given.", "The values leave out spin–orbit coupling.", "The remaining notes are on the crystal's structure and ground state.", "In a wide-gap oxide of Ti, V, Nb, Ta, Mo or W, the gap in r²SCAN is typically 0 to 15% below the measured edge of absorption, by our tests."], "caution": "The crystal's structure or ground state is in some doubt; see the notes after the results.", "structure": {"cell": {"a": 13.255, "b": 3.889, "c": 6.949, "beta": 107.44}, "sites": [["In", "4i", 0.1928, 0, 0.2952], ["Ta", "4i", 0.0994, 0, 0.7135], ["O", "4i", 0.0509, 0, 0.3726], ["O", "4i", 0.1311, 0, 0.9861], ["O", "4i", 0.2465, 0, 0.6477], ["O", "4i", 0.3739, 0, 0.3069]], "relaxed_in": "r²SCAN", "starting_structure": "a calculated one from the Alexandria database"}, "values": {"infrared_active_lines": 15, "strongest_line_cm-1": 507, "its_intensity_km_per_mol": 1885, "total_intensity_km_per_mol": 6604, "highest_polar_longitudinal_frequency_cm-1": 996, "lines": [{"frequency_cm-1": 69, "symmetry": "Bg", "relative_intensity": null, "raman_active": true, "kinetic_energy": "Ta 86%"}, {"frequency_cm-1": 96, "symmetry": "Ag", "relative_intensity": null, "raman_active": true, "kinetic_energy": "Ta 67%, In 20%"}, {"frequency_cm-1": 110, "symmetry": "Au (∥ b)", "relative_intensity": 2, "raman_active": false, "kinetic_energy": "In 55%, Ta 41%"}, {"frequency_cm-1": 115, "symmetry": "Ag", "relative_intensity": null, "raman_active": true, "kinetic_energy": "In 55%, Ta 38%"}, {"frequency_cm-1": 140, "symmetry": "Bg", "relative_intensity": null, "raman_active": true, "kinetic_energy": "In 84%"}, {"frequency_cm-1": 159, "symmetry": "Ag", "relative_intensity": null, "raman_active": true, "kinetic_energy": "O 60%, In 35%"}, {"frequency_cm-1": 165, "symmetry": "Bu (⊥ b)", "relative_intensity": 6, "raman_active": false, "kinetic_energy": "O 57%, In 30%"}, {"frequency_cm-1": 197, "symmetry": "Bu (⊥ b)", "relative_intensity": 9, "raman_active": false, "kinetic_energy": "In 55%, O 29%, Ta 16%"}, {"frequency_cm-1": 209, "symmetry": "Bg", "relative_intensity": null, "raman_active": true, "kinetic_energy": "O 99%"}, {"frequency_cm-1": 216, "symmetry": "Au (∥ b)", "relative_intensity": 33, "raman_active": false, "kinetic_energy": "O 90%"}, {"frequency_cm-1": 218, "symmetry": "Ag", "relative_intensity": null, "raman_active": true, "kinetic_energy": "In 37%, Ta 33%, O 31%"}, {"frequency_cm-1": 241, "symmetry": "Bu (⊥ b)", "relative_intensity": 8, "raman_active": false, "kinetic_energy": "O 74%, In 18%"}, {"frequency_cm-1": 242, "symmetry": "Bg", "relative_intensity": null, "raman_active": true, "kinetic_energy": "O 97%"}, {"frequency_cm-1": 252, "symmetry": "Bu (⊥ b)", "relative_intensity": 4, "raman_active": false, "kinetic_energy": "O 50%, In 26%, Ta 24%"}, {"frequency_cm-1": 257, "symmetry": "Ag", "relative_intensity": null, "raman_active": true, "kinetic_energy": "In 44%, O 37%, Ta 19%"}, {"frequency_cm-1": 257, "symmetry": "Au (∥ b)", "relative_intensity": 7, "raman_active": false, "kinetic_energy": "O 98%"}, {"frequency_cm-1": 306, "symmetry": "Ag", "relative_intensity": null, "raman_active": true, "kinetic_energy": "O 86%"}, {"frequency_cm-1": 338, "symmetry": "Bu (⊥ b)", "relative_intensity": 18, "raman_active": false, "kinetic_energy": "O 85%"}, {"frequency_cm-1": 353, "symmetry": "Bu (⊥ b)", "relative_intensity": 32, "raman_active": false, "kinetic_energy": "O 92%"}, {"frequency_cm-1": 370, "symmetry": "Ag", "relative_intensity": null, "raman_active": true, "kinetic_energy": "O 98%"}, {"frequency_cm-1": 386, "symmetry": "Ag", "relative_intensity": null, "raman_active": true, "kinetic_energy": "O 80%, Ta 17%"}, {"frequency_cm-1": 401, "symmetry": "Bu (⊥ b)", "relative_intensity": 17, "raman_active": false, "kinetic_energy": "O 87%"}, {"frequency_cm-1": 464, "symmetry": "Ag", "relative_intensity": null, "raman_active": true, "kinetic_energy": "O 97%"}, {"frequency_cm-1": 472, "symmetry": "Bu (⊥ b)", "relative_intensity": 28, "raman_active": false, "kinetic_energy": "O 96%", "motion": "stretches Ta–O"}, {"frequency_cm-1": 489, "symmetry": "Ag", "relative_intensity": null, "raman_active": true, "kinetic_energy": "O 97%", "motion": "stretches Ta–O"}, {"frequency_cm-1": 507, "symmetry": "Au (∥ b)", "relative_intensity": 100, "raman_active": false, "kinetic_energy": "O 94%", "motion": "stretches Ta–O"}, {"frequency_cm-1": 514, "symmetry": "Bg", "relative_intensity": null, "raman_active": true, "kinetic_energy": "O 96%", "motion": "stretches Ta–O"}, {"frequency_cm-1": 649, "symmetry": "Au (∥ b)", "relative_intensity": 3, "raman_active": false, "kinetic_energy": "O 96%", "motion": "stretches Ta–O"}, {"frequency_cm-1": 679, "symmetry": "Bg", "relative_intensity": null, "raman_active": true, "kinetic_energy": "O 97%"}, {"frequency_cm-1": 751, "symmetry": "Ag", "relative_intensity": null, "raman_active": true, "kinetic_energy": "O 96%", "motion": "stretches Ta–O"}, {"frequency_cm-1": 760, "symmetry": "Bu (⊥ b)", "relative_intensity": 39, "raman_active": false, "kinetic_energy": "O 97%", "motion": "stretches Ta–O"}, {"frequency_cm-1": 903, "symmetry": "Ag", "relative_intensity": null, "raman_active": true, "kinetic_energy": "O 97%", "motion": "stretches Ta–O"}, {"frequency_cm-1": 910, "symmetry": "Bu (⊥ b)", "relative_intensity": 43, "raman_active": false, "kinetic_energy": "O 97%", "motion": "stretches Ta–O"}]}, "ground_state": {"method": "r²SCAN", "program": "dft", "energy_above_hull_meV_per_atom": 55, "magnetic_order": "none"}, "notes_on_the_results": {"notes": ["The Born charges, as means over directions and each element's atoms, are 3.61 for In, 5.96 for Ta and −2.39 for O. A line's dipole needn't follow from the mean Born charges, since their principal values run from 4.72 to 7.10 for Ta and from −5.52 to −0.95 for O.", "The remaining notes are on the crystal's structure and ground state.", "The crystal lies 55 meV per atom above another structure of this formula, a measured one (COD 4329321) in space group P2/c."]}, "run_times": {"this_property": ["r²SCAN DFPT Γ-point phonons, permittivity and Born charges with their ground state (12 atoms, 72 k-points, further k-points of its own for the field's response): 15 s on 16 vCPUs (AMD EPYC)."]}}